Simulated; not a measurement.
{"formula": "Ti2MnSi2", "space_group": "P4/mbm", "property": "magnetic ordering temperature, exchange couplings and magnons", "method": {"name": "r²SCAN linear response, with a classical Monte Carlo", "program": "The DFT code and UppASD 6.0.2"}, "notes": ["The spins are turned slightly, with all the electrons free to relax, and the energy is mapped on E = −Σ J e·e over pairs of unit vectors, so a positive J favours parallel spins.", "The Curie–Weiss temperature is much rougher than an ordering temperature, and can have the wrong sign where couplings compete.", "A coupling's neighbours are the number of such pairs that an atom of its first site has, on average.", "The remaining notes are on the crystal's structure and ground state.", "r²SCAN can give a metal moments that are too large, or that the real one lacks, and can choose the wrong order."], "structure": {"cell": {"a": 6.354, "c": 3.592}, "sites": [["Ti", "4g", 0.1711, 0.6711, 0], ["Mn", "2b", 0, 0, 0.5], ["Si", "4h", 0.3695, 0.8695, 0.5]], "relaxed_in": "r²SCAN", "starting_structure": "a calculated one from the Alexandria database"}, "values": {"curie_temperature_K": 548, "mean_field_temperature_K": 642, "curie_weiss_temperature_K": 642, "model_keeps_the_order": true, "magnon_bandwidth_meV": 245, "spin_wave_stiffness_meV_Å2": 909, "exchange_stiffness_pJ_per_m": 11, "mean_spins_with_what_they_induce_μB": {"Mn": 2.17}, "chief_couplings": [{"pair": "Mn–Mn", "distance_Å": 3.59, "neighbours": 2, "J_meV": 29.3}, {"pair": "Mn–Mn", "distance_Å": 4.49, "neighbours": 4, "J_meV": 2.7}, {"pair": "Mn–Mn", "distance_Å": 5.75, "neighbours": 8, "J_meV": 5.3}, {"pair": "Mn–Mn", "distance_Å": 7.18, "neighbours": 2, "J_meV": -5.0}, {"pair": "Mn–Mn", "distance_Å": 7.3, "neighbours": 8, "J_meV": 2.7}, {"pair": "Mn–Mn", "distance_Å": 8.47, "neighbours": 8, "J_meV": 3.2}]}, "ground_state": {"method": "r²SCAN", "program": "dft", "energy_above_hull_meV_per_atom": 27, "magnetic_order": "ferromagnetic"}, "notes_on_the_results": {"notes": ["In this calculation it is a metal. The moment on Ti (0.42 μB) counts as induced, and not as a spin. Induced moments are by Hirshfeld's partitioning.", "All of one atom's couplings add up to: Mn +166 meV. The model fades them out between 12 and 24 Å, and each sum is of the faded ones, though the chief couplings are given whole.", "In the model this order is stable against every small turn, so no spiral, canting or other order lies lower.", "The magnons are from linear spin-wave theory without anisotropy. Their stiffness is the geometric mean of three principal values that run from 810 to 1100 meV Å². The higher magnons would be broadened by the electrons' spin flips.", "The response is on a k-mesh of 686 points, with a smearing of 0.1 eV.", "A metal's distant couplings converge slowly. In our test on 142 metals of up to 16 atoms, by the force theorem, a k-mesh 1.5 times as fine, with the couplings faded out by 36 Å, changed the mean-field temperature by a median 1%. It changed those stiffnesses and magnon speeds that we would give as values by a median 3%, and one in ten by over 14%, and it reversed the order's stability against small turns in 9 of the metals."]}, "run_times": {"this_property": ["r²SCAN single point (10 atoms, 90 k-points, spin-polarised, light settings): 8 s on 4 vCPUs (AMD EPYC).", "r²SCAN single point with exchange couplings (10 atoms, 686 k-points, spin-polarised): 5.4 min on 8 vCPUs (Intel Xeon).", "UppASD, classical Heisenberg Monte Carlo temperature scan with the model's ground state and spin waves (2 spins and 804 couplings per cell, supercells of some thousands of spins): 4.4 min on 2 vCPUs (AMD EPYC).", "Together these used 52 vCPU-minutes."]}}